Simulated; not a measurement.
{"formula": "AlPO4·2H2O", "space_group": "P2_1/c", "property": "surface energy and band edges", "of": {"face": "(1 0 -1)", "termination": "H (out of OH), with O (out of AlPO3H) at 0.97 Å, H at 1.18 Å, O (out of OH) at 1.37 Å, H (out of OH) at 1.89 Å, O at 2.06 Å, AlPO2H (out of AlPO3H) at 2.43 Å, OH at 2.59 Å, O (out of OH) at 3.32 Å and AlPO3H at 3.49 Å beneath it as cut"}, "method": {"name": "r²SCAN on a slab, with HSE06 for the band edges that are marked so", "program": "dft", "known_error": "In our tests on ten faces, ionisation energies were on average 0.4 eV off in HSE06 and 0.8 in r²SCAN, and up to 1.1 and 1.7 too low (MgO), and seven faces' affinities 0.3 and 0.4 eV off on average, and up to 0.9 and 1.2; the surface energy is untested."}, "notes": ["The band edges are the crystal's own, and leave out the face's states in the gap.", "The cut isn't flat, but goes round some atoms.", "The cut breaks 5.0 Al–O (1.88 to 1.89 Å) bonds per nm², besides 7.5 H···O (1.68 to 1.88 Å) hydrogen bonds, for the two new faces together.", "The slab is bare and stoichiometric. A learned potential (PET-OMat) chose its cut and starting positions, from which r²SCAN relaxed it, with its middle held. A reconstruction may have been missed.", "The remaining notes are on the crystal's structure and ground state.", "The gap in r²SCAN is typically 20 to 30% too narrow, by our tests."], "caution": "Some of these results are doubtful; see the notes after them.", "values": {"surface_energy_J_per_m2": 0.56, "ionisation_energy_eV": 7.54, "electron_affinity_eV": 1.15, "ionisation_energy_hse06_eV": 8.4, "electron_affinity_hse06_eV": 0.78, "gap_at_face_eV": 5.82, "filled_surface_states_above_valence_top_eV": 0.35, "empty_surface_states_below_conduction_bottom_eV": 0.22, "tensile_surface_stress_averaged_over_directions_N_per_m": 0.6, "outer_atoms_move_out_from_slab_middle_A": {"H": -0.54}}, "structure": {"cell": {"a": 5.167, "b": 9.56, "c": 9.816, "beta": 121}, "sites": [["Al", "4e", 0.102, 0.1769, 0.1971], ["H", "4e", 0.1158, 0.04, 0.7721], ["H", "4e", 0.2944, 0.1657, 0.5004], ["H", "4e", 0.394, 0.5638, 0.322], ["H", "4e", 0.4364, 0.6698, 0.0292], ["P", "4e", 0.2733, 0.6446, 0.682], ["O", "4e", 0.09, 0.6754, 0.7625], ["O", "4e", 0.1296, 0.7163, 0.5193], ["O", "4e", 0.189, 0.557, 0.3044], ["O", "4e", 0.2837, 0.0155, 0.1674], ["O", "4e", 0.3522, 0.1422, 0.4228], ["O", "4e", 0.4053, 0.2027, 0.7124]], "relaxed_in": "r²SCAN", "starting_structure": "a measured one from the Crystallography Open Database", "slab": {"atoms": 192, "thickness_A": 20.7, "surface_cell": {"a": 8.41, "b": 9.56, "gamma": 90.0}}}, "ground_state": {"method": "r²SCAN", "program": "dft", "energy_above_hull_meV_per_atom": 0, "magnetic_order": "none"}, "notes_on_the_results": {"notes": ["The lowest of the face's empty states lies only 1.37 eV under the vacuum level, and so may reach well outside the face.", "The gap is wider than any in our tests, so the band edges may be off by more than in those.", "The surface stress isn't converged with thickness: a thinner slab gives 0.4 N/m."]}, "run_times": {"this_property": ["The learned potential PET-OMat, first guess at the structure, which DFT may not use (48 atoms): 29 s on 4 vCPUs (AMD EPYC).", "The learned potential PET-OMat, screening and relaxations of candidate slabs, 5 runs: from 9 s (at most 128 atoms) to 29 min (at most 200 atoms, 10 faces) on 16 vCPUs (AMD EPYC), summing to 52 min.", "r²SCAN relaxation in a fixed cell, 8 runs (cell with vacuum): from 28 s (96 atoms, 8 k-points, 8 steps) to 2.2 min (144 atoms, 8 k-points, 8 steps) on 16 vCPUs, summing to 8.0 min.", "r²SCAN single point, 15 runs: from 5 s (48 atoms, 36 k-points) to 2.8 min (192 atoms, 9 k-points, cell with vacuum) on 16 vCPUs, summing to 8.9 min.", "r²SCAN single point with band energies, 5 runs: from 14 s (48 atoms, 24 k-points, bands at 1 k-point) to 1.8 min (192 atoms, 9 k-points, bands at 14 k-points, cell with vacuum) on 16 vCPUs, summing to 6.0 min.", "r²SCAN single point with band energies (48 atoms, 12 k-points, bands at 1 k-point): 15 s on 4 vCPUs (AMD EPYC).", "HSE06 single point, 5 runs: from 13 s (48 atoms, 12 k-points) to 5.0 min (144 atoms, 4 k-points, cell with vacuum) on 16 vCPUs, summing to 10 min.", "Together these used 23 vCPU-hours.", "These runs were for 4 cuts of its faces together."]}}